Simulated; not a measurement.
{"formula": "Sr2YCu3O6", "space_group": "P4/mmm", "property": "effective masses", "method": {"name": "r²SCAN without spin–orbit coupling or phonons, as the bare bands' conductivity masses, averaged over each edge's carriers at 300 K", "program": "The DFT code and BoltzTraP2 26.3.1", "known_error": "We have no test on magnets, whose masses depend strongly on the functional."}, "notes": ["A carrier's mass is the harmonic mean over directions.", "The distance to the next band is the least at one k-point, among the states within 0.1 eV of the edge.", "The moments are held in their order, which a real crystal may have lost at 300 K. Another order, even of nearly the same energy, can halve or double a heavy mass.", "Values are capped at 50 mₑ. A heavier mass is only rough, and the interpolation's noise can make it far too light.", "The remaining notes are on the crystal's structure and ground state.", "r²SCAN binds monovalent Cu in oxides too weakly against divalent Cu and the metal, by about 0.1 eV for each Cu atom in our test against measurement. So it makes Cu₂O unstable against CuO and Cu, though the real one is stable.", "r²SCAN can choose the wrong magnetic order, or give one to a crystal that really has none."], "caution": "Some of these results are doubtful; see the notes after them.", "values": {"electron_mass_mₑ": 1.0, "electron_masses_by_direction_mₑ": {"in the ab plane": 0.68, "along c": 13}, "electron_density_of_states_mass_mₑ": 2.2, "effective_density_of_conduction_states_at_300_K_per_cm3": 8e+19, "distance_to_the_next_conduction_band_of_its_spin_eV": 0.0, "hole_mass_mₑ": 0.67, "hole_masses_by_direction_mₑ": {"in the ab plane": 0.44, "along c": "over 50"}, "hole_density_of_states_mass_mₑ": 3.3, "effective_density_of_valence_states_at_300_K_per_cm3": 1.5e+20, "distance_to_the_next_valence_band_of_its_spin_eV": 0.0}, "structure": {"cell": {"a": 3.785, "c": 11.498}, "sites": [["Sr", "2g", 0, 0, 0.3021], ["Y", "1a", 0, 0, 0], ["Cu", "1d", 0.5, 0.5, 0.5], ["Cu", "2h", 0.5, 0.5, 0.1431], ["O", "2h", 0.5, 0.5, 0.3438], ["O", "4i", 0, 0.5, 0.1266]], "relaxed_in": "r²SCAN", "starting_structure": "a calculated one from the Alexandria database"}, "ground_state": {"method": "r²SCAN", "program": "dft", "energy_above_hull_meV_per_atom": 31, "magnetic_order": "antiferromagnetic"}, "notes_on_the_results": {"notes": ["Two bands of one spin meet at the conduction bottom, to within 5 meV.", "Holes: 0.44 mₑ in the ab plane and 82 along c, with a harmonic mean of 0.67. Their density-of-states mass, with all bands and valleys, is 3.28 mₑ. Two bands of one spin meet at the edge, to within 5 meV.", "The gap of these bands, 0.47 eV, is well under HSE06's, 2.68, but HSE06 can overstate the gaps of such compounds, so either may be the nearer.", "The magnetic cell is twice as large as the crystal's primitive cell. That folds the bands, so the next band can be the same one, brought from another wavevector.", "The remaining notes are on the crystal's structure and ground state.", "Without a U, the gap in r²SCAN of a compound with moments on an open d shell can be several times too narrow."]}, "run_times": {"this_property": ["r²SCAN single point with band energies, 7 runs (24 atoms, 128 k-points, spin-polarised): from 15 s (bands at 1 k-point) to 1.7 min (bands at 320 k-points) on 16 vCPUs (AMD EPYC), summing to 6.3 min.", "BoltzTraP2, band interpolation and Boltzmann transport (24 atoms, 16 bands, 626 irreducible k-points): 19 s on 4 vCPUs (AMD EPYC).", "Together these used 1.7 vCPU-hours."]}}